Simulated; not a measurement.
{"formula": "BaSr2Al", "space_group": "P4/mmm", "property": "Bader charges", "method": {"name": "r²SCAN, with Bader's analysis of the density", "program": "our DFT code", "known_error": "In our tests on over 100 crystals, our DFT code's and VASP's mean charges of an element differed by 0.01 e in the median, and by about 0.3 e at most, in perchlorates, where our DFT code's match a calculation with all the electrons."}, "notes": ["A Bader charge is not an oxidation state: in a salt it's usually smaller, and in an alloy it also counts how the atoms share the space.", "Our own script averages the atoms' charges, and gives any maximum of the density on a bond between two like atoms of a non-metal or metalloid to those atoms.", "Electrons between the atoms, as in an electride, count as an atom's unless the density has a maximum there."], "caution": "The crystal's structure or ground state is in some doubt; see the notes after the results.", "structure": {"cell": {"a": 4.038, "c": 11.063}, "sites": [["Ba", "1a", 0, 0, 0], ["Sr", "2h", 0.5, 0.5, 0.3267], ["Al", "1b", 0, 0, 0.5]], "relaxed_in": "r²SCAN", "starting_structure": "a calculated one from the Alexandria database"}, "values": {"mean_charges_e": {"Ba": -0.17, "Sr": 1.03, "Al": -1.9}, "mean_basin_volumes_Å3": {"Ba": 65.6, "Sr": 30.1, "Al": 54.7}}, "ground_state": {"method": "r²SCAN", "program": "our DFT code", "energy_above_hull_meV_per_atom": 77, "magnetic_order": "antiferromagnetic"}, "notes_on_the_results": {"notes": ["The remaining notes are on the crystal's structure and ground state.", "Only some starts reach its moments, and DFT often gives such a metal moments that the real one lacks, so this one's may not be real."]}, "run_times": {"this_property": ["Our DFT code, r²SCAN single point with Bader charges (8 atoms, 288 k-points, spin-polarised): 18 s on 16 vCPUs (Intel Xeon)."]}}